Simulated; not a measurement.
{"formula": "NiTe4O12", "space_group": "P1", "property": "surface energy and band edges", "of": {"face": "(-1 1 1)", "terminations": ["O, with O at 0.99 Å and O at 1.11 Å beneath it as cut", "O, with O at 0.13 Å and Te2O at 0.45 Å beneath it as cut"]}, "method": {"name": "r²SCAN+U (U = 2.4 eV on Ni) on a slab", "program": "dft"}, "notes": ["The cut parts a slightly buckled plane of atoms, and a face that ends in the whole plane can have very different values.", "The cut breaks 9.8 Te–O (1.95 to 2.34 Å) and 3.3 Ni–O (2.05 Å) bonds per nm², for the two new faces together.", "The slab's two sides differ, so its energy and stress are their means, and any pair of numbers is in the order of the terminations.", "With a U, the d or f electrons at a face may have several states, and no other was sought.", "The slab is bare and stoichiometric. A learned potential (PET-OMat) chose its cut.", "The values leave out spin–orbit coupling.", "The remaining notes are on the crystal's structure and ground state.", "In our tests on oxides of divalent Mn or Ni, the gap in r²SCAN with a U was mostly too narrow, by up to 1.8 eV.", "r²SCAN+U can choose the wrong magnetic order, or give one to a crystal that really has none."], "caution": "Some of these results are doubtful; see the notes after them.", "values": {"mean_surface_energy_J_per_m2": null, "ionisation_energy_eV": null, "electron_affinity_eV": null}, "structure": {"cell": {"a": 5.043, "b": 5.523, "c": 7.533, "alpha": 84.01, "beta": 89.8, "gamma": 89.4}, "sites": [["Ni", "1a", -0.0008, 0.0019, 0.0007], ["Te", "1a", 0.0099, 0.3954, 0.6948], ["Te", "1a", 0.0235, 0.4051, 0.2242], ["Te", "1a", 0.4992, 0.8822, 0.6976], ["Te", "1a", 0.5105, 0.8741, 0.2154], ["O", "1a", 0.1258, 0.3436, 0.9294], ["O", "1a", 0.1802, 0.0167, 0.2432], ["O", "1a", 0.2054, 0.6895, 0.6274], ["O", "1a", 0.3004, 0.1798, 0.6201], ["O", "1a", 0.3651, 0.5568, 0.2704], ["O", "1a", 0.3626, 0.8589, 0.942], ["O", "1a", 0.6372, 0.8965, 0.4552], ["O", "1a", 0.686, 0.1556, 0.1241], ["O", "1a", 0.7066, 0.5879, 0.767], ["O", "1a", 0.806, 0.0743, 0.7616], ["O", "1a", 0.8228, 0.7072, 0.1313], ["O", "1a", 0.8693, 0.41, 0.4631]], "relaxed_in": "r²SCAN+U (U = 2.4 eV on Ni)", "starting_structure": "a calculated one from the Alexandria database", "slab": {"atoms": 102, "thickness_A": 20.5, "surface_cell": {"a": 7.52, "b": 8.86, "gamma": 113.3}}}, "ground_state": {"method": "r²SCAN+U", "program": "dft", "energy_above_hull_meV_per_atom": 108, "magnetic_order": "ferromagnetic", "kind_of_order_is_decided_in_this_method": false}, "notes_on_the_results": {"notes": ["As cut, the slab has an electric field inside, from a polar cut or from charge that passes between its sides, and it wasn't relaxed. Another termination of this face needn't have one. Such a field tilts a slab's levels, and makes its energy depend on its thickness. So its figures are unreliable, and none is given as a value.", "The remaining notes are on the crystal's structure and ground state.", "The magnetic order is undecided, since the lowest states are too close to rank with confidence."], "on_the_method": {"known_error": "None applies, since it gives no value."}}, "run_times": {"this_property": ["The learned potential PET-OMat, first guess at the structure, which DFT may not use (17 atoms): 10 s on 4 vCPUs (Intel Xeon).", "The learned potential PET-OMat, screening and relaxations of candidate slabs, 7 runs: from 71 s (at most 96 atoms, 1 face) to 5.3 min (at most 96 atoms, 13 faces) on 16 vCPUs, summing to 17 min.", "r²SCAN+U single point, 39 runs (spin-polarised): from 15 s (17 atoms, 144 k-points) to 57 min (102 atoms, 56 k-points, cell with vacuum) on 16 vCPUs, summing to 7.2 h.", "r²SCAN+U relaxation in a fixed cell, 6 runs (spin-polarised, cell with vacuum): from 2.6 min (51 atoms, 15 k-points, 7 steps) to 22 min (102 atoms, 25 k-points, 5 steps) on 16 vCPUs, summing to 66 min.", "r²SCAN+U single point with band energies, 3 runs (spin-polarised): from 44 s (17 atoms, 96 k-points, bands at 1 k-point) to 20 min (85 atoms, 77 k-points, bands at 29 k-points, cell with vacuum) on 16 vCPUs, summing to 30 min.", "r²SCAN+U single point with band energies (17 atoms, 32 k-points, bands at 1 k-point, spin-polarised): 49 s on 4 vCPUs (Intel Xeon).", "HSE06 single point (17 atoms, 32 k-points, spin-polarised): 51 s on 16 vCPUs (AMD EPYC).", "HSE06 single point, 2 runs (spin-polarised, cell with vacuum): 6.3 min (68 atoms, 9 k-points) and 17 min (51 atoms, 12 k-points) on 16 vCPUs.", "Together these used 153 vCPU-hours.", "These runs were for 10 cuts of its faces together."]}}